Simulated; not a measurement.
{"formula": "Mg2Ru5AlB2", "space_group": "P4/mbm", "property": "magnetic ground state among collinear orders", "method": {"name": "r²SCAN", "program": "dft", "known_error": "On metals with no moment on V to Ni or in an f shell in our tests, it told rightly whether a magnet has a net moment or is an antiferromagnet in 4 of 7, gave moments to 7 of 18 that have no magnetic order, and made weak magnets' moments several times too large. Its competing phases and elements may have used any of our builds. Put on one zero, their energies agreed within 0.13 meV per atom in nine of ten, but about one magnetic run in fifty ended in another state."}, "notes": ["The moments are spins alone, and a site's is that within a sphere whose radius is about 0.4 of its atom's shortest bond.", "A label such as Ru1 counts that element's sites, in the structure's order."], "caution": "Some of these results are doubtful; see the notes after them.", "structure": {"cell": {"a": 9.352, "c": 2.923}, "sites": [["Mg", "4g", 0.1762, 0.6762, 0], ["Ru", "2c", 0, 0.5, 0.5], ["Ru", "8j", 0.0685, 0.214, 0.5], ["Al", "2a", 0, 0, 0], ["B", "4g", 0.3742, 0.8742, 0]], "relaxed_in": "r²SCAN", "starting_structure": "a calculated one from the Alexandria database"}, "values": {"magnetic_order": "ferromagnetic", "kind_of_order_is_decided_in_this_method": true, "net_moment_μB_per_formula_unit": 2.96, "magnetisation_T": 0.27, "site_moments_μB": {"Ru1": 0.3, "Ru2": 0.53}, "spin_polarisation_at_fermi_level_percent": -31, "list_of_orders": [{"order": "parallel spins", "energy_meV_per_magnetic_atom": 0}, {"order": "spins opposed in all of the Ru2–Ru2 pairs at 2.92 Å and none at 2.97 Å (0.3 μB on only 4/5 of the Ru)", "energy_meV_per_magnetic_atom": 5.5}, {"order": "spins opposed in none of the Ru2–Ru2 pairs at 2.92 Å and all at 2.97 Å (0.3 μB on only 4/5 of the Ru)", "energy_meV_per_magnetic_atom": 6.7}]}, "ground_state": {"method": "r²SCAN", "program": "dft", "energy_above_hull_meV_per_atom": 89}, "notes_on_the_results": {"notes": ["By their coarse meshes of k-points, the list's energies can be several meV off.", "The polarisation is averaged over about 0.1 eV, and is negative since it favours the minority spin.", "DFT often gives a metal weak moments that the real one lacks, so this one's may not be real.", "This is the lowest state found from ten collinear starts. The list's distances and energies, per Ru, are from rougher runs with fewer k-points, on the structure relaxed from parallel spins. With the two compared states relaxed and with the full k-points, the best other state (spins opposed in all of the Ru1–Ru1 pairs at 2.92 Å, all of Ru2–Ru2 at 2.92 Å and none at 2.97 Å) lies 5.1 meV per Ru higher. The list leaves out the state without moments, which lies at +9.4.", "The ground state leaves out spin–orbit coupling, which is strong on Ru, and can change or remove the moments, and with them the order and any gap."]}}